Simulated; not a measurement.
{"series": "On InF₃(01-12), HL hands one L to one In atom, and leaves with one of the surface's halogen atoms", "what_changes": "the ligand L", "about": "These values are gathered from the members' own records, and the series may have further members that aren't given here. A pair of members is compared in the methods that have both. The methods disagree on it if two put it in opposite orders, each by more than any stated margin, and it's otherwise too close to tell if one is within that margin. Signs are counted likewise. A percentage is null where the mean size is within the margin. Agreement between methods doesn't show that they're right.", "quantities": [{"quantity": "the barrier from the lowest earlier minimum on the surface to the saddle, in eV", "methods_and_checks": ["A model of a step in thermal atomic layer etching. Materials and reagents are varied systematically, so this pair needn't be a known or workable etch. A star marks what is bound to the surface. Each gas is the one written molecule, though some would condense or form dimers, as those of Al and Ga do strongly. Plane-wave PAW DFT on slabs in the DFT code, with no zero-point terms. A learned potential proposed the structures, r²SCAN+rVV10 converged them, and any other method is a single point on those. This sort missed our check against the temperatures at which chlorosilanes begin to exchange Cl for F on fluoride powders, which tests only an order. Over 14 cases, the path's highest point over the free reagent in r²SCAN+rVV10 put 16 of 22 like pairs (73%) in the measured order, where the mark was 75% and chance gives 50%. No other reagent or sort of surface was tested. Si(CH₃)₄, which doesn't react, lay above SiCl₄ on 5 of the 5 fluorides that have both values, where the mark was 5 of 6. No single step's measured barrier was found. RPBE has no dispersion term, so can put a state that dispersion binds, as it does a large adsorbed molecule, far too high. The methods' agreement is therefore also counted without it. A search with twice the effort and another seed led DFT to a highest saddle or a product over 0.1 eV lower in 8 of 28 repeated cases (by up to 1.19 eV), and to another sort of outcome in 3. On bare oxides alone, it found a lower one in 4 of 7. "], "members": [{"member": "Br", "note": "F* + HBr → Br* + HF. H goes to a bridging F of the same In atom.", "r²SCAN+rVV10": 0.12, "HSE06-D3(BJ)": 0.11, "rev-vdW-DF2": 0.09, "RPBE": 0.07, "ωB97M-V": 0.17}, {"member": "Cl", "note": "F* + HCl → Cl* + HF. H goes to a bridging F of the same In atom.", "r²SCAN+rVV10": 0.07, "HSE06-D3(BJ)": 0.05, "rev-vdW-DF2": 0.05, "RPBE": 0.02, "ωB97M-V": 0.11}, {"member": "HCOO", "note": "F* + HCOOH → HCOO* + HF. H goes to a bridging F that isn't bonded to that In atom. In r²SCAN+rVV10 this path's own products lie 0.3 eV above the saddle. DFT also followed a path whose top lies 0.80 eV lower. Its own record lists a doubt. It counts from the gas bound at another site. ", "r²SCAN+rVV10": 1.0, "HSE06-D3(BJ)": 1.16, "rev-vdW-DF2": 0.99, "RPBE": 1.24, "ωB97M-V": 1.06}, {"member": "I", "note": "F* + HI → I* + HF. H goes to a bridging F of the same In atom.", "r²SCAN+rVV10": 0.21, "HSE06-D3(BJ)": 0.2, "rev-vdW-DF2": 0.16, "RPBE": 0.14, "ωB97M-V": 0.27}, {"member": "acac", "note": "F* + Hacac → acac* + HF. acac is acetylacetonate. H goes to a bridging F of the same In atom. In r²SCAN+rVV10 this path's own products lie 0.9 eV above the saddle. Its own record lists a doubt. It counts from the gas bound at another site.", "r²SCAN+rVV10": 0.67, "HSE06-D3(BJ)": 0.58, "rev-vdW-DF2": 0.57, "RPBE": 0.4, "ωB97M-V": 0.62}, {"member": "hfac", "note": "F* + Hhfac → hfac* + HF. hfac is hexafluoroacetylacetonate. H goes to a bridging F of the same In atom. In r²SCAN+rVV10 this path's own products lie 0.9 eV above the saddle. Its own record lists a doubt.", "r²SCAN+rVV10": 0.47, "HSE06-D3(BJ)": 0.58, "rev-vdW-DF2": 0.53, "RPBE": 0.81, "ωB97M-V": 0.39}], "agreement": {"margin": 0.03, "all methods but RPBE": {"on_each_member's_sign": {"agree": 6, "disagree": 0}, "on_each_pair's_order": {"agree": 14, "disagree": 0, "too_close_to_tell": 1}}, "all methods": {"on_each_member's_sign": {"agree": 5, "disagree": 0, "too_close_to_tell": 1}, "on_each_pair's_order": {"agree": 14, "disagree": 1}}, "HSE06-D3(BJ) against r²SCAN+rVV10": {"on_each_member's_sign": {"agree": 6, "disagree": 0}, "on_each_pair's_order": {"agree": 14, "disagree": 0, "too_close_to_tell": 1}, "mean_difference": 0.0233, "mean_absolute_difference_as_percent_of_the_mean_size": 15.7, "mean_absolute_difference_in_changes_between_members_as_percent_of_their_mean_size": 25.0}, "rev-vdW-DF2 against r²SCAN+rVV10": {"on_each_member's_sign": {"agree": 6, "disagree": 0}, "on_each_pair's_order": {"agree": 15, "disagree": 0}, "mean_difference": -0.025, "mean_absolute_difference_as_percent_of_the_mean_size": 10.6, "mean_absolute_difference_in_changes_between_members_as_percent_of_their_mean_size": 14.2}, "ωB97M-V against r²SCAN+rVV10": {"on_each_member's_sign": {"agree": 6, "disagree": 0}, "on_each_pair's_order": {"agree": 15, "disagree": 0}, "mean_difference": 0.0133, "mean_absolute_difference_as_percent_of_the_mean_size": 13.4, "mean_absolute_difference_in_changes_between_members_as_percent_of_their_mean_size": 15.9}, "RPBE against r²SCAN+rVV10": {"on_each_member's_sign": {"agree": 5, "disagree": 0, "too_close_to_tell": 1}, "on_each_pair's_order": {"agree": 14, "disagree": 1}, "mean_difference": 0.0233, "mean_absolute_difference_as_percent_of_the_mean_size": 40.2, "mean_absolute_difference_in_changes_between_members_as_percent_of_their_mean_size": 60.7}}}, {"quantity": "the largest rise on the whole way from the reactants to the products, any desorption included, in eV", "methods_and_checks": ["A model of a step in thermal atomic layer etching. Materials and reagents are varied systematically, so this pair needn't be a known or workable etch. A star marks what is bound to the surface. Each gas is the one written molecule, though some would condense or form dimers, as those of Al and Ga do strongly. Plane-wave PAW DFT on slabs in the DFT code, with no zero-point terms. A learned potential proposed the structures, r²SCAN+rVV10 converged them, and any other method is a single point on those. This sort missed our check against the temperatures at which chlorosilanes begin to exchange Cl for F on fluoride powders, which tests only an order. Over 14 cases, the path's highest point over the free reagent in r²SCAN+rVV10 put 16 of 22 like pairs (73%) in the measured order, where the mark was 75% and chance gives 50%. No other reagent or sort of surface was tested. Si(CH₃)₄, which doesn't react, lay above SiCl₄ on 5 of the 5 fluorides that have both values, where the mark was 5 of 6. No single step's measured barrier was found. RPBE has no dispersion term, so can put a state that dispersion binds, as it does a large adsorbed molecule, far too high. The methods' agreement is therefore also counted without it. A search with twice the effort and another seed led DFT to a highest saddle or a product over 0.1 eV lower in 8 of 28 repeated cases (by up to 1.19 eV), and to another sort of outcome in 3. On bare oxides alone, it found a lower one in 4 of 7. "], "members": [{"member": "Br", "note": "F* + HBr → Br* + HF. H goes to a bridging F of the same In atom. In r²SCAN+rVV10 it is the leaving molecule's desorption (with any later settling of the surface), after the exchange, from the most strongly bound state that a separate search found, into which no path was calculated. Along the path alone it's 0.65 eV.", "r²SCAN+rVV10": 1.18, "HSE06-D3(BJ)": 1.06, "rev-vdW-DF2": 1.05, "RPBE": 0.71, "ωB97M-V": 1.03}, {"member": "Cl", "note": "F* + HCl → Cl* + HF. H goes to a bridging F of the same In atom. In r²SCAN+rVV10 it is the leaving molecule's desorption (with any later settling of the surface), after the exchange, from the most strongly bound state that a separate search found, into which no path was calculated. Along the path alone it's 0.74 eV.", "r²SCAN+rVV10": 1.16, "HSE06-D3(BJ)": 1.05, "rev-vdW-DF2": 1.03, "RPBE": 0.7, "ωB97M-V": 1.02}, {"member": "HCOO", "note": "F* + HCOOH → HCOO* + HF. H goes to a bridging F that isn't bonded to that In atom. In r²SCAN+rVV10 this path's own products lie 0.3 eV above the saddle. DFT also followed a path whose top lies 0.80 eV lower. Its path ends far above the lowest product."}, {"member": "I", "note": "F* + HI → I* + HF. H goes to a bridging F of the same In atom. In r²SCAN+rVV10 it is the leaving molecule's desorption (with any later settling of the surface), after the exchange, from the most strongly bound state that a separate search found, into which no path was calculated. Along the path alone it's 0.55 eV.", "r²SCAN+rVV10": 1.2, "HSE06-D3(BJ)": 1.08, "rev-vdW-DF2": 1.06, "RPBE": 0.72, "ωB97M-V": 1.05}, {"member": "acac", "note": "F* + Hacac → acac* + HF. acac is acetylacetonate. H goes to a bridging F of the same In atom. In r²SCAN+rVV10 this path's own products lie 0.9 eV above the saddle. Its path ends far above the lowest product."}, {"member": "hfac", "note": "F* + Hhfac → hfac* + HF. hfac is hexafluoroacetylacetonate. H goes to a bridging F of the same In atom. In r²SCAN+rVV10 this path's own products lie 0.9 eV above the saddle. Its path ends far above the lowest product."}], "agreement": {"margin": 0.03, "all methods but RPBE": {"on_each_member's_sign": {"agree": 3, "disagree": 0}, "on_each_pair's_order": {"agree": 0, "disagree": 0, "too_close_to_tell": 3}}, "all methods": {"on_each_member's_sign": {"agree": 3, "disagree": 0}, "on_each_pair's_order": {"agree": 0, "disagree": 0, "too_close_to_tell": 3}}, "HSE06-D3(BJ) against r²SCAN+rVV10": {"on_each_member's_sign": {"agree": 3, "disagree": 0}, "on_each_pair's_order": {"agree": 0, "disagree": 0, "too_close_to_tell": 3}, "mean_difference": -0.117, "mean_absolute_difference_as_percent_of_the_mean_size": 9.9, "mean_absolute_difference_in_changes_between_members_as_percent_of_their_mean_size": null}, "rev-vdW-DF2 against r²SCAN+rVV10": {"on_each_member's_sign": {"agree": 3, "disagree": 0}, "on_each_pair's_order": {"agree": 0, "disagree": 0, "too_close_to_tell": 3}, "mean_difference": -0.133, "mean_absolute_difference_as_percent_of_the_mean_size": 11.3, "mean_absolute_difference_in_changes_between_members_as_percent_of_their_mean_size": null}, "ωB97M-V against r²SCAN+rVV10": {"on_each_member's_sign": {"agree": 3, "disagree": 0}, "on_each_pair's_order": {"agree": 0, "disagree": 0, "too_close_to_tell": 3}, "mean_difference": -0.147, "mean_absolute_difference_as_percent_of_the_mean_size": 12.4, "mean_absolute_difference_in_changes_between_members_as_percent_of_their_mean_size": null}, "RPBE against r²SCAN+rVV10": {"on_each_member's_sign": {"agree": 3, "disagree": 0}, "on_each_pair's_order": {"agree": 0, "disagree": 0, "too_close_to_tell": 3}, "mean_difference": -0.47, "mean_absolute_difference_as_percent_of_the_mean_size": 39.8, "mean_absolute_difference_in_changes_between_members_as_percent_of_their_mean_size": null}}}, {"quantity": "the saddle's energy from the gas, in eV", "methods_and_checks": ["A model of a step in thermal atomic layer etching. Materials and reagents are varied systematically, so this pair needn't be a known or workable etch. A star marks what is bound to the surface. Each gas is the one written molecule, though some would condense or form dimers, as those of Al and Ga do strongly. Plane-wave PAW DFT on slabs in the DFT code, with no zero-point terms. A learned potential proposed the structures, r²SCAN+rVV10 converged them, and any other method is a single point on those. This sort missed our check against the temperatures at which chlorosilanes begin to exchange Cl for F on fluoride powders, which tests only an order. Over 14 cases, the path's highest point over the free reagent in r²SCAN+rVV10 put 16 of 22 like pairs (73%) in the measured order, where the mark was 75% and chance gives 50%. No other reagent or sort of surface was tested. Si(CH₃)₄, which doesn't react, lay above SiCl₄ on 5 of the 5 fluorides that have both values, where the mark was 5 of 6. No single step's measured barrier was found. RPBE has no dispersion term, so can put a state that dispersion binds, as it does a large adsorbed molecule, far too high. The methods' agreement is therefore also counted without it. A search with twice the effort and another seed led DFT to a highest saddle or a product over 0.1 eV lower in 8 of 28 repeated cases (by up to 1.19 eV), and to another sort of outcome in 3. On bare oxides alone, it found a lower one in 4 of 7. "], "members": [{"member": "Br", "note": "F* + HBr → Br* + HF. H goes to a bridging F of the same In atom.", "r²SCAN+rVV10": -0.3, "HSE06-D3(BJ)": -0.23, "rev-vdW-DF2": -0.23, "RPBE": 0.19, "ωB97M-V": -0.19}, {"member": "Cl", "note": "F* + HCl → Cl* + HF. H goes to a bridging F of the same In atom.", "r²SCAN+rVV10": -0.33, "HSE06-D3(BJ)": -0.24, "rev-vdW-DF2": -0.25, "RPBE": 0.14, "ωB97M-V": -0.23}, {"member": "HCOO", "note": "F* + HCOOH → HCOO* + HF. H goes to a bridging F that isn't bonded to that In atom. In r²SCAN+rVV10 this path's own products lie 0.3 eV above the saddle. DFT also followed a path whose top lies 0.80 eV lower. Its own record lists a doubt. ", "r²SCAN+rVV10": -0.19, "HSE06-D3(BJ)": 0.03, "rev-vdW-DF2": -0.08, "RPBE": 0.66, "ωB97M-V": -0.04}, {"member": "I", "note": "F* + HI → I* + HF. H goes to a bridging F of the same In atom.", "r²SCAN+rVV10": -0.24, "HSE06-D3(BJ)": -0.2, "rev-vdW-DF2": -0.2, "RPBE": 0.28, "ωB97M-V": -0.11}, {"member": "acac", "note": "F* + Hacac → acac* + HF. acac is acetylacetonate. H goes to a bridging F of the same In atom. In r²SCAN+rVV10 this path's own products lie 0.9 eV above the saddle. Its own record lists a doubt.", "r²SCAN+rVV10": -0.61, "HSE06-D3(BJ)": -0.43, "rev-vdW-DF2": -0.36, "RPBE": 0.75, "ωB97M-V": -0.57}, {"member": "hfac", "note": "F* + Hhfac → hfac* + HF. hfac is hexafluoroacetylacetonate. H goes to a bridging F of the same In atom. In r²SCAN+rVV10 this path's own products lie 0.9 eV above the saddle. Its own record lists a doubt.", "r²SCAN+rVV10": -0.47, "HSE06-D3(BJ)": -0.22, "rev-vdW-DF2": -0.19, "RPBE": 0.94, "ωB97M-V": -0.44}], "agreement": {"margin": 0.03, "all methods but RPBE": {"on_each_member's_sign": {"agree": 5, "disagree": 0, "too_close_to_tell": 1}, "on_each_pair's_order": {"agree": 10, "disagree": 2, "too_close_to_tell": 3}}, "all methods": {"on_each_member's_sign": {"agree": 0, "disagree": 6}, "on_each_pair's_order": {"agree": 5, "disagree": 8, "too_close_to_tell": 2}}, "HSE06-D3(BJ) against r²SCAN+rVV10": {"on_each_member's_sign": {"agree": 5, "disagree": 0, "too_close_to_tell": 1}, "on_each_pair's_order": {"agree": 10, "disagree": 0, "too_close_to_tell": 5}, "mean_difference": 0.142, "mean_absolute_difference_as_percent_of_the_mean_size": 39.7, "mean_absolute_difference_in_changes_between_members_as_percent_of_their_mean_size": 56.4}, "rev-vdW-DF2 against r²SCAN+rVV10": {"on_each_member's_sign": {"agree": 6, "disagree": 0}, "on_each_pair's_order": {"agree": 10, "disagree": 2, "too_close_to_tell": 3}, "mean_difference": 0.138, "mean_absolute_difference_as_percent_of_the_mean_size": 38.8, "mean_absolute_difference_in_changes_between_members_as_percent_of_their_mean_size": 62.8}, "ωB97M-V against r²SCAN+rVV10": {"on_each_member's_sign": {"agree": 6, "disagree": 0}, "on_each_pair's_order": {"agree": 14, "disagree": 0, "too_close_to_tell": 1}, "mean_difference": 0.0933, "mean_absolute_difference_as_percent_of_the_mean_size": 26.2, "mean_absolute_difference_in_changes_between_members_as_percent_of_their_mean_size": 31.2}, "RPBE against r²SCAN+rVV10": {"on_each_member's_sign": {"agree": 0, "disagree": 6}, "on_each_pair's_order": {"agree": 6, "disagree": 8, "too_close_to_tell": 1}, "mean_difference": 0.85, "mean_absolute_difference_as_percent_of_the_mean_size": 238.3, "mean_absolute_difference_in_changes_between_members_as_percent_of_their_mean_size": 270.9}}}, {"quantity": "the adsorption energy, in eV", "methods_and_checks": ["A model of a step in thermal atomic layer etching. Materials and reagents are varied systematically, so this pair needn't be a known or workable etch. A star marks what is bound to the surface. Each gas is the one written molecule, though some would condense or form dimers, as those of Al and Ga do strongly. Plane-wave PAW DFT on slabs in the DFT code, with no zero-point terms. A learned potential proposed the structures, r²SCAN+rVV10 converged them, and any other method is a single point on those. This sort missed our check against the temperatures at which chlorosilanes begin to exchange Cl for F on fluoride powders, which tests only an order. Over 14 cases, the path's highest point over the free reagent in r²SCAN+rVV10 put 16 of 22 like pairs (73%) in the measured order, where the mark was 75% and chance gives 50%. No other reagent or sort of surface was tested. Si(CH₃)₄, which doesn't react, lay above SiCl₄ on 5 of the 5 fluorides that have both values, where the mark was 5 of 6. No single step's measured barrier was found. RPBE has no dispersion term, so can put a state that dispersion binds, as it does a large adsorbed molecule, far too high. The methods' agreement is therefore also counted without it. A search with twice the effort and another seed led DFT to a highest saddle or a product over 0.1 eV lower in 8 of 28 repeated cases (by up to 1.19 eV), and to another sort of outcome in 3. On bare oxides alone, it found a lower one in 4 of 7. "], "members": [{"member": "Br", "note": "F* + HBr → Br* + HF.", "r²SCAN+rVV10": -0.42, "HSE06-D3(BJ)": -0.33, "rev-vdW-DF2": -0.33, "RPBE": 0.12, "ωB97M-V": -0.36}, {"member": "Cl", "note": "F* + HCl → Cl* + HF.", "r²SCAN+rVV10": -0.4, "HSE06-D3(BJ)": -0.29, "rev-vdW-DF2": -0.3, "RPBE": 0.12, "ωB97M-V": -0.34}, {"member": "HCOO", "note": "F* + HCOOH → HCOO* + HF. Its own record lists a doubt.", "r²SCAN+rVV10": -1.19, "HSE06-D3(BJ)": -1.13, "rev-vdW-DF2": -1.07, "RPBE": -0.58, "ωB97M-V": -1.1}, {"member": "I", "note": "F* + HI → I* + HF.", "r²SCAN+rVV10": -0.44, "HSE06-D3(BJ)": -0.4, "rev-vdW-DF2": -0.37, "RPBE": 0.13, "ωB97M-V": -0.38}, {"member": "acac", "note": "F* + Hacac → acac* + HF. acac is acetylacetonate. Its own record lists a doubt.", "r²SCAN+rVV10": -1.27, "HSE06-D3(BJ)": -1.02, "rev-vdW-DF2": -0.93, "RPBE": 0.34, "ωB97M-V": -1.19}, {"member": "hfac", "note": "F* + Hhfac → hfac* + HF. hfac is hexafluoroacetylacetonate. Its own record lists a doubt.", "r²SCAN+rVV10": -0.94, "HSE06-D3(BJ)": -0.8, "rev-vdW-DF2": -0.72, "RPBE": 0.13, "ωB97M-V": -0.84}], "agreement": {"margin": 0.03, "all methods but RPBE": {"on_each_member's_sign": {"agree": 6, "disagree": 0}, "on_each_pair's_order": {"agree": 12, "disagree": 1, "too_close_to_tell": 2}}, "all methods": {"on_each_member's_sign": {"agree": 1, "disagree": 5}, "on_each_pair's_order": {"agree": 4, "disagree": 5, "too_close_to_tell": 6}}, "HSE06-D3(BJ) against r²SCAN+rVV10": {"on_each_member's_sign": {"agree": 6, "disagree": 0}, "on_each_pair's_order": {"agree": 12, "disagree": 1, "too_close_to_tell": 2}, "mean_difference": 0.115, "mean_absolute_difference_as_percent_of_the_mean_size": 14.8, "mean_absolute_difference_in_changes_between_members_as_percent_of_their_mean_size": 18.3}, "rev-vdW-DF2 against r²SCAN+rVV10": {"on_each_member's_sign": {"agree": 6, "disagree": 0}, "on_each_pair's_order": {"agree": 12, "disagree": 1, "too_close_to_tell": 2}, "mean_difference": 0.157, "mean_absolute_difference_as_percent_of_the_mean_size": 20.2, "mean_absolute_difference_in_changes_between_members_as_percent_of_their_mean_size": 24.6}, "ωB97M-V against r²SCAN+rVV10": {"on_each_member's_sign": {"agree": 6, "disagree": 0}, "on_each_pair's_order": {"agree": 13, "disagree": 0, "too_close_to_tell": 2}, "mean_difference": 0.075, "mean_absolute_difference_as_percent_of_the_mean_size": 9.7, "mean_absolute_difference_in_changes_between_members_as_percent_of_their_mean_size": 4.3}, "RPBE against r²SCAN+rVV10": {"on_each_member's_sign": {"agree": 1, "disagree": 5}, "on_each_pair's_order": {"agree": 4, "disagree": 5, "too_close_to_tell": 6}, "mean_difference": 0.82, "mean_absolute_difference_as_percent_of_the_mean_size": 105.6, "mean_absolute_difference_in_changes_between_members_as_percent_of_their_mean_size": 98.9}}}, {"quantity": "the reaction energy, in eV", "methods_and_checks": ["A model of a step in thermal atomic layer etching. Materials and reagents are varied systematically, so this pair needn't be a known or workable etch. A star marks what is bound to the surface. Each gas is the one written molecule, though some would condense or form dimers, as those of Al and Ga do strongly. Plane-wave PAW DFT on slabs in the DFT code, with no zero-point terms. A learned potential proposed the structures, r²SCAN+rVV10 converged them, and any other method is a single point on those. This sort missed our check against the temperatures at which chlorosilanes begin to exchange Cl for F on fluoride powders, which tests only an order. Over 14 cases, the path's highest point over the free reagent in r²SCAN+rVV10 put 16 of 22 like pairs (73%) in the measured order, where the mark was 75% and chance gives 50%. No other reagent or sort of surface was tested. Si(CH₃)₄, which doesn't react, lay above SiCl₄ on 5 of the 5 fluorides that have both values, where the mark was 5 of 6. No single step's measured barrier was found. RPBE has no dispersion term, so can put a state that dispersion binds, as it does a large adsorbed molecule, far too high. The methods' agreement is therefore also counted without it. A search with twice the effort and another seed led DFT to a highest saddle or a product over 0.1 eV lower in 8 of 28 repeated cases (by up to 1.19 eV), and to another sort of outcome in 3. On bare oxides alone, it found a lower one in 4 of 7. "], "members": [{"member": "Br", "note": "F* + HBr → Br* + HF.", "r²SCAN+rVV10": -0.5, "HSE06-D3(BJ)": -0.66, "rev-vdW-DF2": -0.54, "RPBE": -0.37, "ωB97M-V": -0.51}, {"member": "Cl", "note": "F* + HCl → Cl* + HF.", "r²SCAN+rVV10": -0.31, "HSE06-D3(BJ)": -0.44, "rev-vdW-DF2": -0.35, "RPBE": -0.21, "ωB97M-V": -0.33}, {"member": "HCOO", "note": "F* + HCOOH → HCOO* + HF. The surface after is in the lowest form that was found with the ligand on that atom, and not the path's own. Its own record lists a doubt.", "r²SCAN+rVV10": -0.64, "rev-vdW-DF2": -0.59, "RPBE": -0.3, "HSE06-D3(BJ)": -0.67, "ωB97M-V": -0.65}, {"member": "I", "note": "F* + HI → I* + HF.", "r²SCAN+rVV10": -0.6, "HSE06-D3(BJ)": -0.82, "rev-vdW-DF2": -0.66, "RPBE": -0.44, "ωB97M-V": -0.6}, {"member": "acac", "note": "F* + Hacac → acac* + HF. acac is acetylacetonate. The surface after is in the lowest form that was found with the ligand on that atom, and not the path's own. Its own record lists a doubt.", "r²SCAN+rVV10": -0.41, "rev-vdW-DF2": -0.32, "RPBE": 0.37, "HSE06-D3(BJ)": -0.41, "ωB97M-V": -0.48}, {"member": "hfac", "note": "F* + Hhfac → hfac* + HF. hfac is hexafluoroacetylacetonate. The surface after is in the lowest form that was found with the ligand on that atom, and not the path's own. Its own record lists a doubt.", "r²SCAN+rVV10": -0.4, "rev-vdW-DF2": -0.19, "RPBE": 0.58, "HSE06-D3(BJ)": -0.34, "ωB97M-V": -0.43}], "agreement": {"margin": 0.03, "all methods but RPBE": {"on_each_member's_sign": {"agree": 6, "disagree": 0}, "on_each_pair's_order": {"agree": 9, "disagree": 2, "too_close_to_tell": 4}}, "all methods": {"on_each_member's_sign": {"agree": 4, "disagree": 2}, "on_each_pair's_order": {"agree": 9, "disagree": 4, "too_close_to_tell": 2}}, "HSE06-D3(BJ) against r²SCAN+rVV10": {"on_each_member's_sign": {"agree": 6, "disagree": 0}, "on_each_pair's_order": {"agree": 10, "disagree": 2, "too_close_to_tell": 3}, "mean_difference": -0.08, "mean_absolute_difference_as_percent_of_the_mean_size": 21.0, "mean_absolute_difference_in_changes_between_members_as_percent_of_their_mean_size": 84.6}, "rev-vdW-DF2 against r²SCAN+rVV10": {"on_each_member's_sign": {"agree": 6, "disagree": 0}, "on_each_pair's_order": {"agree": 11, "disagree": 2, "too_close_to_tell": 2}, "mean_difference": 0.035, "mean_absolute_difference_as_percent_of_the_mean_size": 17.1, "mean_absolute_difference_in_changes_between_members_as_percent_of_their_mean_size": 78.2}, "ωB97M-V against r²SCAN+rVV10": {"on_each_member's_sign": {"agree": 6, "disagree": 0}, "on_each_pair's_order": {"agree": 13, "disagree": 0, "too_close_to_tell": 2}, "mean_difference": -0.0233, "mean_absolute_difference_as_percent_of_the_mean_size": 4.9, "mean_absolute_difference_in_changes_between_members_as_percent_of_their_mean_size": 17.9}, "RPBE against r²SCAN+rVV10": {"on_each_member's_sign": {"agree": 4, "disagree": 2}, "on_each_pair's_order": {"agree": 10, "disagree": 4, "too_close_to_tell": 1}, "mean_difference": 0.415, "mean_absolute_difference_as_percent_of_the_mean_size": 87.1, "mean_absolute_difference_in_changes_between_members_as_percent_of_their_mean_size": 279.1}}}]}